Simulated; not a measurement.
{"formula": "ScTi", "space_group": "Pmmn", "property": "magnetic ground state among collinear orders", "method": {"name": "r²SCAN", "program": "dft", "known_error": "On metals with no moment on V to Ni or in an f shell in our tests, it told rightly whether a magnet has a net moment or is an antiferromagnet in 4 of 7, gave moments to 7 of 18 that have no magnetic order, and made weak magnets' moments several times too large. Its competing phases and elements may have used any of our builds. Put on one zero, their energies agreed within 0.13 meV per atom in nine of ten, but about one magnetic run in fifty ended in another state."}, "notes": ["The moments are spins alone, and a site's is that within a sphere whose radius is about 0.4 of its atom's shortest bond.", "A label such as Sc1 counts that element's sites, in the structure's order.", "r²SCAN can give a metal moments that are too large, or that the real one lacks, and can choose the wrong order."], "caution": "Some of these results are doubtful; see the notes after them.", "structure": {"origin_choice": 2, "cell": {"a": 3.112, "b": 4.921, "c": 10.904}, "sites": [["Sc", "2a", 0.25, 0.25, 0.0559], ["Sc", "2b", 0.25, 0.75, 0.2246], ["Ti", "2a", 0.25, 0.25, 0.5314], ["Ti", "2b", 0.25, 0.75, 0.687]], "relaxed_in": "r²SCAN", "starting_structure": "a calculated one from the Open Quantum Materials Database"}, "values": {"magnetic_order": "antiferromagnetic", "kind_of_order_is_decided_in_this_method": true, "net_moment_μB_per_formula_unit": 0.0, "site_moments_μB": {"Sc1": [0.09, -0.09], "Ti1": [0.36, -0.36], "Ti2": [0.85, -0.85]}, "list_of_orders": [{"order": "the ground state's order (spins opposed in half of the Ti1–Ti2 pairs at 2.86 Å, all of the Ti2–Ti2 pairs at 3.07 Å and half at 4.98 Å)", "energy_meV_per_magnetic_atom": -20}, {"order": "spins opposed in all of the Ti1–Ti2 pairs at 2.86 Å, none of the Ti2–Ti2 pairs at 3.07 Å, all of the Sc1–Ti2 pairs at 3.25 Å and none of the Ti2–Ti2 pairs at 4.98 Å (0.2 μB on Sc and 0.3 μB on Ti)", "energy_meV_per_magnetic_atom": 0}, {"order": "spins opposed in none of the Ti2–Ti2 pairs at 3.07 Å, all of the Sc1–Ti2 pairs at 3.25 Å and all of the Ti2–Ti2 pairs at 4.98 Å (0.3 μB on only half of the Ti)", "energy_meV_per_magnetic_atom": 1.2}]}, "ground_state": {"method": "r²SCAN", "program": "dft", "energy_above_hull_meV_per_atom": 78}, "notes_on_the_results": {"notes": ["By their coarse meshes of k-points, the list's energies can be several meV off.", "Another structure of this formula, one from OQMD in space group Pbcm, lies 23 meV per atom below the crystal.", "Spins are opposed in all of the Ti2–Ti2 pairs at 3.11 Å. The spins form alternating (101) layers, 3.0 Å apart.", "This is the lowest state found from 41 collinear starts. The list's distances and energies, per magnetic atom, are from rougher runs with fewer k-points, on the structure relaxed from parallel spins. With the two compared states relaxed and with the full k-points, this state lies 28 meV per magnetic atom below the state that parallel spins led to. Some spins of a parallel start turned over by themselves, so there is no relaxed parallel state to compare with. One of the rougher runs did end with its spins parallel (0.3 μB on Ti), at +4.8 on the list's scale. The list leaves out further states, from +4.8 up. The atoms that count as magnetic here are half of the Ti.", "In its magnetic order, a distortion shifts atoms by up to 0.02 Å, which is averaged out in the structure that is given."]}}